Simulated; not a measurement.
{"formula": "BaMnPuO6", "space_group": "P-31c", "property": "relaxed structure and formation energy", "method": {"name": "r²SCAN+U (U = 1.7 eV on Mn and 1 eV on Pu)", "program": "dft", "known_error": "On 18 oxides and halides of Np and Pu in our tests, each left out of the fit of its elements' energies, it missed measured formation enthalpies by 0.04 eV per atom on average, but, partly against estimated enthalpies, it put some halides 0.05 to 0.27 too low."}, "notes": ["A learned potential took the relaxation's first steps, and DFT finished it. No distortion of lower symmetry was looked for, except any that an order of spins or orbitals brings, so the crystal may be unstable against one.", "The values with spin–orbit coupling rest on a further run, with no atom moved and the spins started along c. All the others leave it out.", "The hull is built from a list of measured and predicted phases of these elements, in the same method. Most of those were relaxed by a learned potential and then loosely by DFT, which in a few left the potential's cell as it was.", "The energies of the metals with a U, and of O₂, F₂ and Cl₂, each have a shift that is fitted to measured formation enthalpies.", "The density takes Pu's mass number as 244.", "The formation energy is relative to bcc Ba, Mn's fitted energy, Pu's fitted energy and O₂'s fitted energy.", "Our list of phases has no other structure of this formula, so none was compared.", "The moments on plutonium are the spins alone, without the orbital moment, which opposes the spin and is usually as large or larger. The real moments on plutonium, and their order, may be quite different, or they may vanish.", "Plutonium has no stable isotope, so this crystal is radioactive.", "The formation energy isn't corrected for spin–orbit coupling.", "In our tests on oxides, the gap in r²SCAN with a U missed measured ones by 0.5 eV on average, and was about as often too wide as too narrow.", "r²SCAN+U can choose the wrong magnetic order, or give one to a crystal that really has none."], "caution": "Some of these results are doubtful; see the notes after them.", "values": {"formation_energy_eV_per_atom": -2.537, "energy_above_hull_meV_per_atom": 78, "band_gap_eV": 1.34, "gap_is_direct": false, "least_direct_gap_eV": 1.4, "density_g_per_cm3": 6.3, "volume_Å3_per_atom": 15.6, "magnetic_order": "ferromagnetic", "kind_of_order_is_decided_in_this_method": false, "net_moment_μB_per_formula_unit": 5.0, "band_gap_with_spin_orbit_eV": 1.25, "dimensions_of_bonding": 3, "is_polar": false, "nearest_neighbours_Å": {"Mn–O": 1.91, "Pu–O": 2.06, "Ba–O": 2.69}, "neighbours": {"Ba": "6 O at 2.69 Å [BaO₆ octahedron, angles 80 to 100°]", "Mn": "6 O at 1.91 Å [MnO₆ octahedron, angles 83 to 96°]", "Pu": "6 O at 2.06 Å [PuO₆ octahedron, angles 76 to 96°]", "O": "1 Mn at 1.91 Å, 1 Pu at 2.06 Å and 1 Ba at 2.69 Å"}, "shortest_distances_of_other_pairs_Å": {"Mn–Pu": 3.06}, "lowest_mixture_of_other_formulas": [{"formula": "BaPuO4", "space_group": "Pbcm", "share_of_atoms": 0.583, "formation_energy_eV_per_atom": -2.996, "structure_is_by_analogy": true}, {"formula": "BaMn8O16", "space_group": "P-1", "share_of_atoms": 0.347, "formation_energy_eV_per_atom": -2.064, "structure_is_by_analogy": true}, {"formula": "PuO2", "space_group": "Fm-3m", "share_of_atoms": 0.042, "formation_energy_eV_per_atom": -3.613, "structure_is_from": "the Materials Project"}, {"formula": "O2", "share_of_atoms": 0.028}], "energy_above_that_mixture_meV_per_atom": 78}, "structure": {"cell": {"a": 5.306, "c": 11.512}, "sites": [["Ba", "2b", 0, 0, 0], ["Mn", "2c", "1/3", "2/3", 0.25], ["Pu", "2d", "2/3", "1/3", 0.25], ["O", "12i", 0.0212, 0.3872, 0.1559]], "relaxed_in": "r²SCAN+U (U = 1.7 eV on Mn and 1 eV on Pu)", "before_relaxation": {"source": "a calculated one from the Alexandria database", "space_group": "P-31c", "cell": {"a": 5.372, "c": 11.665}, "sites": [["Ba", "2b", 0, 0, 0], ["Mn", "2c", "1/3", "2/3", 0.25], ["Pu", "2d", "2/3", "1/3", 0.25], ["O", "12i", 0.0096, 0.3814, 0.1551]]}}, "notes_on_the_results": {"notes": ["Through its 6 O, Ba shares corners with 6 Mn and 6 Pu. Through its 6 O, Mn shares edges with 3 Pu, and corners with 6 Ba. Through its 6 O, Pu shares edges with 3 Mn, and corners with 6 Ba.", "The magnetic order is undecided, since the lowest states are too close to rank with confidence.", "An order of the f orbitals strains the crystal by up to 0.3% and shifts atoms by up to 0.05 Å, which is averaged out in the structure that is given. Before that averaging, Mn has 6 O (2 at 1.87, 2 at 1.91 and 2 at 1.96 Å); Pu has 6 O (2 at 2.02, 2 at 2.07 and 2 at 2.11 Å).", "Occupations of the d and f shells' natural orbitals, out of 1 for each spin, with U = 1.7 eV on Mn and 1 eV on Pu: Mn, majority 0.99 × 2, 0.98, 0.51, 0.49 and minority 0.32, 0.31, 0.14, 0.13, 0.12; Pu, majority 0.99, 0.98, 0.53, 0.47, 0.35, 0.19 × 2 and minority 0.30, 0.25, 0.22, 0.13 × 2, 0.08, 0.02. These 5f orbitals are found without spin–orbit coupling, which would mix them, so the real states are combinations of them.", "The electrons with a U may settle in several states, and this is the lowest that a search found in this cell. The orbitals with a U have less symmetry than the starting structure, and the atoms were free to follow.", "The band gap is indirect, from a point near k = (0.3, 0.3, 0) to Γ. Both edges of the gap belong to the majority spin. The least direct gap within one spin lies at M. Here k is in the reciprocal axes of the conventional cell."]}, "run_times": {"relaxation_and_ground_state": ["The learned potential PET-OMat, first guess at the structure, which DFT may not use (18 atoms): 12 s on 4 vCPUs (AMD EPYC).", "r²SCAN+U single point, 21 runs (18 atoms): from 26 s (24 k-points, light settings) to 6.3 min (48 k-points, spin-polarised) on 4 vCPUs, summing to 33 min.", "r²SCAN+U single point, 18 runs (spin-polarised): from 12 s (36 atoms, 12 k-points, light settings) to 72 s (72 atoms, 8 k-points, light settings) on 16 vCPUs, summing to 8.7 min.", "r²SCAN+U search for the lowest filling of the orbitals, 3 runs (18 atoms, 12 k-points, spin-polarised, light settings): 34 s to 4.9 min each on 4 vCPUs (Intel Xeon), summing to 8.5 min.", "r²SCAN+U relaxation, 6 runs (spin-polarised): from 1.8 min (18 atoms, 30 k-points, 11 steps) to 12 min (18 atoms, 75 k-points, 11 steps) on 16 vCPUs (Intel Xeon), summing to 36 min.", "r²SCAN+U single point with band energies, 3 runs (18 atoms, spin-polarised): from 10 s (24 k-points, bands at 18 k-points) to 66 s (160 k-points, bands at 80 k-points) on 16 vCPUs, summing to 2.3 min.", "r²SCAN+U+SOC single point with band energies (18 atoms, 24 k-points, bands at 18 k-points): 77 s on 16 vCPUs (Intel Xeon).", "Together these used 16 vCPU-hours."]}}